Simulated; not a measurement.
{"formula": "Fe6CoRh5", "space_group": "Immm", "property": "relaxed structure and formation energy", "method": {"name": "r²SCAN", "program": "dft", "known_error": "On magnetic metals in our tests, it missed measured formation enthalpies by 0.08 eV per atom and volumes by 2% on average. Its competing phases and elements may have used any of our builds. Put on one zero, their energies agreed within 0.13 meV per atom in nine of ten, but about one magnetic run in fifty ended in another state."}, "notes": ["A learned potential took the relaxation's first steps, and DFT finished it. No distortion of lower symmetry was looked for, except any that an order of spins or orbitals brings, so the crystal may be unstable against one.", "The hull is built from a list of measured and predicted phases of these elements, in the same method. Most of those were relaxed by a learned potential and then loosely by DFT, which in a few left the potential's cell as it was.", "In our tests the cohesive energies of 22 transition metals missed by 0.4 eV per atom on average, and a compound carries its elements' errors in proportion.", "The states at the Fermi level are averaged over about 0.1 eV.", "A label such as Fe1 counts that element's sites, in the structure's order.", "The formation energy is relative to ferromagnetic bcc Fe, ferromagnetic fcc Co (lower in r²SCAN than its usual form) and fcc Rh.", "Our list of phases has no other structure of this formula, so none was compared.", "r²SCAN puts the magnetic metals Cr, Fe and Co too low in energy beside many of their compounds, so one that has been made can seem unstable, most of all where that element is among its competing phases. In our tests, the formation energies of CoSb, Co₂P, Zr₂Co, HfCo₂, FeGe, FeSi and Cr₃Si lay about 0.1 to 0.2 eV per atom above measured ones, but those of Pt's alloys with Cr or Fe (CrPt₃, FePt, FePt₃ and Fe₃Pt) lay about as far below.", "The calculation leaves out spin–orbit coupling, which is strong on Rh, and can change or remove the moments, and with them the order and any gap.", "r²SCAN can give a metal moments that are too large, or that the real one lacks, and can choose the wrong order."], "structure": {"cell": {"a": 4.2, "b": 5.944, "c": 12.595}, "sites": [["Fe", "4g", 0, 0.2416, 0], ["Fe", "8l", 0, 0.2545, 0.3366], ["Co", "2b", 0, 0.5, 0.5], ["Rh", "2c", 0.5, 0.5, 0], ["Rh", "4i", 0, 0, 0.1678], ["Rh", "4j", 0.5, 0, 0.3338]], "relaxed_in": "r²SCAN", "before_relaxation": {"source": "a calculated one from the Alexandria database", "space_group": "Immm", "cell": {"a": 4.23, "b": 5.943, "c": 12.696}, "sites": [["Fe", "4g", 0, 0.2381, 0], ["Fe", "8l", 0, 0.2564, 0.3379], ["Co", "2b", 0, 0.5, 0.5], ["Rh", "2c", 0.5, 0.5, 0], ["Rh", "4i", 0, 0, 0.1701], ["Rh", "4j", 0.5, 0, 0.334]]}}, "values": {"formation_energy_eV_per_atom": -0.221, "energy_above_hull_meV_per_atom": 11, "cohesive_energy_eV_per_atom": 5.21, "band_gap_eV": 0.0, "states_at_fermi_level_per_eV_per_atom": 0.79, "unenhanced_sommerfeld_coefficient_mJ_per_K2_per_mol_of_atoms": 1.87, "density_g_per_cm3": 9.6, "volume_Å3_per_atom": 13.1, "magnetic_order": "ferromagnetic", "kind_of_order_is_decided_in_this_method": true, "net_moment_μB_per_formula_unit": 26.78, "dimensions_of_bonding": 3, "is_polar": false, "nearest_neighbours_Å": {"Fe–Co": 2.52, "Fe–Rh": 2.55}, "neighbours": {"Fe1": "2 Co at 2.54 Å, 6 Rh (2 at 2.55 and 4 at 2.60 Å) and 5 Fe (1 at 2.87 and 4 at 2.94 Å)", "Fe2": "1 Co at 2.52 Å, 7 Rh at 2.55 to 2.61 Å and 6 Fe (1 at 2.92, 2 at 2.94 and 3 at 3.03 Å)", "Co": "8 Fe (4 at 2.52 and 4 at 2.54 Å) and 6 Rh (2 at 2.97 and 4 at 2.98 Å)", "Rh1": "8 Fe (4 at 2.55 and 4 at 2.60 Å), 4 Rh at 2.97 Å and 2 Co at 2.97 Å", "Rh2": "8 Fe (2 at 2.55, 4 at 2.56 and 2 at 2.61 Å), 4 Rh (2 at 2.96 and 2 at 2.97 Å) and 2 Co at 2.98 Å", "Rh3": "8 Fe (6 at 2.59 and 2 at 2.60 Å) and 6 Rh (2 at 2.96 and 4 at 2.97 Å)"}, "lowest_mixture_of_other_formulas": [{"formula": "FeRh", "space_group": "Pm-3m", "share_of_atoms": 0.833, "formation_energy_eV_per_atom": -0.235, "structure_is_from": "the Materials Project"}, {"formula": "FeCo", "space_group": "Pm-3m", "share_of_atoms": 0.167, "formation_energy_eV_per_atom": -0.219, "structure_is_from": "the Materials Project"}], "energy_above_that_mixture_meV_per_atom": 11}, "run_times": {"relaxation_and_ground_state": ["The learned potential PET-OMat, first guess at the structure, which DFT may not use (12 atoms): 7 s on 4 vCPUs (Intel Xeon).", "r²SCAN single point, 2 runs (12 atoms): 14 s (64 k-points, spin-polarised) and 17 s (320 k-points, light settings) on 4 vCPUs.", "r²SCAN single point, 24 runs (spin-polarised): from 9 s (12 atoms, 320 k-points, light settings) to 68 s (24 atoms, 216 k-points, light settings) on 16 vCPUs, summing to 11 min.", "r²SCAN relaxation, 3 runs (spin-polarised): from 19 s (12 atoms, 243 k-points, 6 steps) to 1.7 min (24 atoms, 150 k-points, 7 steps) on 16 vCPUs (AMD EPYC), summing to 2.6 min.", "r²SCAN single point with band energies (12 atoms, 540 k-points, bands at 235 k-points, spin-polarised): 28 s on 16 vCPUs (AMD EPYC).", "Together these used 3.7 vCPU-hours."]}}